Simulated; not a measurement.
{"series": "XPS shifts: pairs of H in oxygen vacancies in amorphous In–Ga–Zn oxides in which Zn is 1/2 of the cations", "what_changes": "how much of the rest is Ga, in place of In, and the rate of cooling where the members' names differ in it", "about": "These values are gathered from the members' own records, and the series may have further members that aren't given here. A pair of members is compared in the methods that have both. The methods disagree on it if two put it in opposite orders, each by more than any stated margin, and it's otherwise too close to tell if one is within that margin. Signs are counted likewise. A percentage is null where the mean size is within the margin. Agreement between methods doesn't show that they're right.", "quantities": [{"quantity": "the mean over a film of the In 3d shift of the nearest metal to an H on metal at charge +2, with the hole, in eV", "methods_and_checks": ["Plane-wave PAW DFT in VASP 6.6.1, with the potentials In_d, Ga_d_GW, Zn, O and H, at 450 eV, in a periodic amorphous cell of about 72 metal atoms, made self-consistent at the one k-point (¼, ¼, ¼). Each run begins with a rough one in PBEsol, which in a charged cell gives a BRMIX warning, as it starts from neutral atoms. Every run is a single point at a structure that r²SCAN relaxed in our DFT code, in a cell that a learned potential had quenched. A defect's structure is a minimum from a search about one site. It needn't be the lowest there, nor its charge the stable one. The cell has one defect for about 100 O, and a uniform background cancels any charge. Its O are matched to the perfect film's by the least movement, which also names any vacant site, and a distance from the defect is from the nearest of that site and its H. r²SCAN and LAK are meta-GGAs, and HSE06 is a screened hybrid. A shift is a core electron's binding energy, as XPS sees it, less its element's mean in the perfect cell. An initial-state shift has no hole, and is that of the depth of r²SCAN's 1s level, for the metals too. A shift with the hole comes from the cost in total energy of taking an electron from one atom's O 1s, In 3d, Ga 2p or Zn 2p shell and out of the cell, while the valence electrons relax, without spin, and the atoms and the other core electrons are held. That cost less the 1s level's depth is set against its mean over eight O, or two atoms of that metal, drawn at random from the perfect cell, and the difference is added to the initial-state shift. A defect's cell is aligned with the perfect one on the levels of the half of the atoms that lie furthest from the defect. The atoms described are any hydroxyl's O, the nearest metal to any H on metal and, where electrons are trapped, the nearby metal or pair of metals whose spheres gain most s electrons in r²SCAN. Beside an H, those must also match the metals that hold the electrons in our DFT code. If that leaves no O or no metal, the most changed one is added, which is that within 4 Å whose 1s level the defect moves most, up or down. In, Ga and Zn count as bonded to O within 2.65, 2.35 and 2.5 Å, and to H within 2.45, 2.2 and 2.25, and H to O within 1.3. An initial-state shift can have the wrong sign beside a defect: in our first 450 or so defects, r²SCAN's hole added 0.4 to 1.0 eV at a hydroxyl, and took 0.3 to 1.0 eV from a metal with trapped electrons, 0.2 ± 0.1 from a hydride's metal and 0.1 ± 0.2 from an O beside a vacancy. Beside a charged defect that was alone, with no free carriers, the shifts would be roughly 0.2 eV higher for each positive charge and lower for each negative one, which can be 100% of them, and that isn't added. The few drawn atoms leave the zero of the shifts with a hole unsure by about 0.04 eV, or 8% of a shift of 0.5 eV. In five defects' cells, a cutoff of 600 eV or four k-points moved r²SCAN's shifts by at most 0.01 eV, or 2% of their mean size. Between gases, such shifts were within about 5% of those of PySCF with all electrons, though each metal had only two or three gases. No larger cell was tried, and no second code has repeated a film. Against hydroxyls' measured O 1s shifts in eight crystalline hydroxides and oxyhydroxides, r²SCAN's were 14% (0.16 eV) off on average, mostly too small, which passes our bar of 25%. LAK's and HSE06's were 12% off. In amorphous InGaZnO₄, ZnGa₂O₄ and ZnAl₂O₄, seven separations of O 1s from a metal's line, less the same in that metal's own oxide, were 92% (0.23 eV) off in r²SCAN, which misses that bar, though the sources themselves scatter by 0.1 to 0.3 eV. The shifts of metal–metal bonds in GaSe and InSe had the right sign and were 33% too small, but are too few for a test. No shift at a vacancy or a hydride was checked. Sites with no such form, which can be most of them, give no value. Two sites that lead to one form count once, and a quantity is over those that have it in all its methods. The methods share their atoms, so they can agree on a difference that is only the sample's scatter."], "members": [{"member": "In:Ga:Zn = 1:0:1, cooled at 10 K/ps", "note": "Over 4 values, with a standard error of about 0.11. In 1, the form leaves a lasting rearrangement of the film.", "r²SCAN": 0.23, "LAK": 0.24, "HSE06": 0.24}, {"member": "In:Ga:Zn = 2:1:3, cooled at 10 K/ps", "note": "Over 4 values, with a standard error of about 0.07. In 1, the form leaves a lasting rearrangement of the film.", "r²SCAN": 0.25, "LAK": 0.26, "HSE06": 0.27}], "agreement": {"margin": 0.15, "all methods": {"on_each_member's_sign": {"agree": 2, "disagree": 0}, "on_each_pair's_order": {"agree": 0, "disagree": 0, "too_close_to_tell": 1}}, "LAK against r²SCAN": {"on_each_member's_sign": {"agree": 2, "disagree": 0}, "on_each_pair's_order": {"agree": 0, "disagree": 0, "too_close_to_tell": 1}, "mean_difference": 0.01, "mean_absolute_difference_as_percent_of_the_mean_size": 4.2, "mean_absolute_difference_in_changes_between_members_as_percent_of_their_mean_size": null}, "HSE06 against r²SCAN": {"on_each_member's_sign": {"agree": 2, "disagree": 0}, "on_each_pair's_order": {"agree": 0, "disagree": 0, "too_close_to_tell": 1}, "mean_difference": 0.015, "mean_absolute_difference_as_percent_of_the_mean_size": 6.2, "mean_absolute_difference_in_changes_between_members_as_percent_of_their_mean_size": null}}}, {"quantity": "the mean over a film of the In 3d shift of the nearest metal to an H on metal at charge 0, with the hole, in eV", "methods_and_checks": ["Plane-wave PAW DFT in VASP 6.6.1, with the potentials In_d, Ga_d_GW, Zn, O and H, at 450 eV, in a periodic amorphous cell of about 72 metal atoms, made self-consistent at the one k-point (¼, ¼, ¼). Each run begins with a rough one in PBEsol, which in a charged cell gives a BRMIX warning, as it starts from neutral atoms. Every run is a single point at a structure that r²SCAN relaxed in our DFT code, in a cell that a learned potential had quenched. A defect's structure is a minimum from a search about one site. It needn't be the lowest there, nor its charge the stable one. The cell has one defect for about 100 O, and a uniform background cancels any charge. Its O are matched to the perfect film's by the least movement, which also names any vacant site, and a distance from the defect is from the nearest of that site and its H. r²SCAN and LAK are meta-GGAs, and HSE06 is a screened hybrid. A shift is a core electron's binding energy, as XPS sees it, less its element's mean in the perfect cell. An initial-state shift has no hole, and is that of the depth of r²SCAN's 1s level, for the metals too. A shift with the hole comes from the cost in total energy of taking an electron from one atom's O 1s, In 3d, Ga 2p or Zn 2p shell and out of the cell, while the valence electrons relax, without spin, and the atoms and the other core electrons are held. That cost less the 1s level's depth is set against its mean over eight O, or two atoms of that metal, drawn at random from the perfect cell, and the difference is added to the initial-state shift. A defect's cell is aligned with the perfect one on the levels of the half of the atoms that lie furthest from the defect. The atoms described are any hydroxyl's O, the nearest metal to any H on metal and, where electrons are trapped, the nearby metal or pair of metals whose spheres gain most s electrons in r²SCAN. Beside an H, those must also match the metals that hold the electrons in our DFT code. If that leaves no O or no metal, the most changed one is added, which is that within 4 Å whose 1s level the defect moves most, up or down. In, Ga and Zn count as bonded to O within 2.65, 2.35 and 2.5 Å, and to H within 2.45, 2.2 and 2.25, and H to O within 1.3. An initial-state shift can have the wrong sign beside a defect: in our first 450 or so defects, r²SCAN's hole added 0.4 to 1.0 eV at a hydroxyl, and took 0.3 to 1.0 eV from a metal with trapped electrons, 0.2 ± 0.1 from a hydride's metal and 0.1 ± 0.2 from an O beside a vacancy. Beside a charged defect that was alone, with no free carriers, the shifts would be roughly 0.2 eV higher for each positive charge and lower for each negative one, which can be 100% of them, and that isn't added. The few drawn atoms leave the zero of the shifts with a hole unsure by about 0.04 eV, or 8% of a shift of 0.5 eV. In five defects' cells, a cutoff of 600 eV or four k-points moved r²SCAN's shifts by at most 0.01 eV, or 2% of their mean size. Between gases, such shifts were within about 5% of those of PySCF with all electrons, though each metal had only two or three gases. No larger cell was tried, and no second code has repeated a film. Against hydroxyls' measured O 1s shifts in eight crystalline hydroxides and oxyhydroxides, r²SCAN's were 14% (0.16 eV) off on average, mostly too small, which passes our bar of 25%. LAK's and HSE06's were 12% off. In amorphous InGaZnO₄, ZnGa₂O₄ and ZnAl₂O₄, seven separations of O 1s from a metal's line, less the same in that metal's own oxide, were 92% (0.23 eV) off in r²SCAN, which misses that bar, though the sources themselves scatter by 0.1 to 0.3 eV. The shifts of metal–metal bonds in GaSe and InSe had the right sign and were 33% too small, but are too few for a test. No shift at a vacancy or a hydride was checked. Sites with no such form, which can be most of them, give no value. Two sites that lead to one form count once, and a quantity is over those that have it in all its methods. The methods share their atoms, so they can agree on a difference that is only the sample's scatter."], "members": [{"member": "In:Ga:Zn = 1:0:1, cooled at 10 K/ps", "note": "Over 8 values, with a standard error of about 0.04. In 4, the form leaves a lasting rearrangement of the film. In 1, the form relaxes to another structure in HSE06.", "r²SCAN": -0.01, "LAK": 0.0, "HSE06": -0.02}, {"member": "In:Ga:Zn = 5:1:6, cooled at 10 K/ps", "note": "Over 4 values, with a standard error of about 0.07. In 3, the form leaves a lasting rearrangement of the film.", "r²SCAN": 0.0, "LAK": 0.0, "HSE06": -0.01}, {"member": "In:Ga:Zn = 2:1:3, cooled at 10 K/ps", "note": "Over 7 values, with a standard error of about 0.07.", "r²SCAN": 0.0, "LAK": 0.0, "HSE06": 0.0}, {"member": "In:Ga:Zn = 1:1:2, cooled at 30 K/ps", "note": "Over 7 values, with a standard error of about 0.07. In 2, the form leaves a lasting rearrangement of the film.", "r²SCAN": 0.23, "LAK": 0.23, "HSE06": 0.25}], "agreement": {"margin": 0.1, "all methods": {"on_each_member's_sign": {"agree": 1, "disagree": 0, "too_close_to_tell": 3}, "on_each_pair's_order": {"agree": 3, "disagree": 0, "too_close_to_tell": 3}}, "LAK against r²SCAN": {"on_each_member's_sign": {"agree": 1, "disagree": 0, "too_close_to_tell": 3}, "on_each_pair's_order": {"agree": 3, "disagree": 0, "too_close_to_tell": 3}, "mean_difference": 0.0025, "mean_absolute_difference_as_percent_of_the_mean_size": null, "mean_absolute_difference_in_changes_between_members_as_percent_of_their_mean_size": 4.2}, "HSE06 against r²SCAN": {"on_each_member's_sign": {"agree": 1, "disagree": 0, "too_close_to_tell": 3}, "on_each_pair's_order": {"agree": 3, "disagree": 0, "too_close_to_tell": 3}, "mean_difference": 0.0, "mean_absolute_difference_as_percent_of_the_mean_size": null, "mean_absolute_difference_in_changes_between_members_as_percent_of_their_mean_size": 13.9}}}, {"quantity": "the mean over a film of the O 1s shift of a hydroxyl's O at charge +2, with the hole, in eV", "methods_and_checks": ["Plane-wave PAW DFT in VASP 6.6.1, with the potentials In_d, Ga_d_GW, Zn, O and H, at 450 eV, in a periodic amorphous cell of about 72 metal atoms, made self-consistent at the one k-point (¼, ¼, ¼). Each run begins with a rough one in PBEsol, which in a charged cell gives a BRMIX warning, as it starts from neutral atoms. Every run is a single point at a structure that r²SCAN relaxed in our DFT code, in a cell that a learned potential had quenched. A defect's structure is a minimum from a search about one site. It needn't be the lowest there, nor its charge the stable one. The cell has one defect for about 100 O, and a uniform background cancels any charge. Its O are matched to the perfect film's by the least movement, which also names any vacant site, and a distance from the defect is from the nearest of that site and its H. r²SCAN and LAK are meta-GGAs, and HSE06 is a screened hybrid. A shift is a core electron's binding energy, as XPS sees it, less its element's mean in the perfect cell. An initial-state shift has no hole, and is that of the depth of r²SCAN's 1s level, for the metals too. A shift with the hole comes from the cost in total energy of taking an electron from one atom's O 1s, In 3d, Ga 2p or Zn 2p shell and out of the cell, while the valence electrons relax, without spin, and the atoms and the other core electrons are held. That cost less the 1s level's depth is set against its mean over eight O, or two atoms of that metal, drawn at random from the perfect cell, and the difference is added to the initial-state shift. A defect's cell is aligned with the perfect one on the levels of the half of the atoms that lie furthest from the defect. The atoms described are any hydroxyl's O, the nearest metal to any H on metal and, where electrons are trapped, the nearby metal or pair of metals whose spheres gain most s electrons in r²SCAN. Beside an H, those must also match the metals that hold the electrons in our DFT code. If that leaves no O or no metal, the most changed one is added, which is that within 4 Å whose 1s level the defect moves most, up or down. In, Ga and Zn count as bonded to O within 2.65, 2.35 and 2.5 Å, and to H within 2.45, 2.2 and 2.25, and H to O within 1.3. An initial-state shift can have the wrong sign beside a defect: in our first 450 or so defects, r²SCAN's hole added 0.4 to 1.0 eV at a hydroxyl, and took 0.3 to 1.0 eV from a metal with trapped electrons, 0.2 ± 0.1 from a hydride's metal and 0.1 ± 0.2 from an O beside a vacancy. Beside a charged defect that was alone, with no free carriers, the shifts would be roughly 0.2 eV higher for each positive charge and lower for each negative one, which can be 100% of them, and that isn't added. The few drawn atoms leave the zero of the shifts with a hole unsure by about 0.04 eV, or 8% of a shift of 0.5 eV. In five defects' cells, a cutoff of 600 eV or four k-points moved r²SCAN's shifts by at most 0.01 eV, or 2% of their mean size. Between gases, such shifts were within about 5% of those of PySCF with all electrons, though each metal had only two or three gases. No larger cell was tried, and no second code has repeated a film. Against hydroxyls' measured O 1s shifts in eight crystalline hydroxides and oxyhydroxides, r²SCAN's were 14% (0.16 eV) off on average, mostly too small, which passes our bar of 25%. LAK's and HSE06's were 12% off. In amorphous InGaZnO₄, ZnGa₂O₄ and ZnAl₂O₄, seven separations of O 1s from a metal's line, less the same in that metal's own oxide, were 92% (0.23 eV) off in r²SCAN, which misses that bar, though the sources themselves scatter by 0.1 to 0.3 eV. The shifts of metal–metal bonds in GaSe and InSe had the right sign and were 33% too small, but are too few for a test. No shift at a vacancy or a hydride was checked. Sites with no such form, which can be most of them, give no value. Two sites that lead to one form count once, and a quantity is over those that have it in all its methods. The methods share their atoms, so they can agree on a difference that is only the sample's scatter."], "members": [{"member": "In:Ga:Zn = 1:0:1, cooled at 10 K/ps", "note": "Over 7 values, with a standard error of about 0.08. In 1, the form relaxes to another structure in HSE06. In 1, the form leaves a lasting rearrangement of the film.", "r²SCAN": 1.5, "LAK": 1.66, "HSE06": 1.53}, {"member": "In:Ga:Zn = 5:1:6, cooled at 10 K/ps", "note": "Over 7 values, with a standard error of about 0.12. In 1, the form leaves a lasting rearrangement of the film.", "r²SCAN": 1.32, "LAK": 1.46, "HSE06": 1.33}, {"member": "In:Ga:Zn = 2:1:3, cooled at 10 K/ps", "note": "Over 7 values, with a standard error of about 0.15. In 1, the form leaves a lasting rearrangement of the film.", "r²SCAN": 1.53, "LAK": 1.67, "HSE06": 1.55}, {"member": "In:Ga:Zn = 1:1:2, cooled at 30 K/ps", "note": "Over 8 values, with a standard error of about 0.11. In 1, the form leaves a lasting rearrangement of the film.", "r²SCAN": 1.65, "LAK": 1.8, "HSE06": 1.68}, {"member": "In:Ga:Zn = 0:1:1, cooled at 10 K/ps", "note": "Over 8 values, with a standard error of about 0.10. In 2, the form leaves a lasting rearrangement of the film.", "r²SCAN": 1.54, "LAK": 1.66, "HSE06": 1.57}], "agreement": {"margin": 0.21, "all methods": {"on_each_member's_sign": {"agree": 5, "disagree": 0}, "on_each_pair's_order": {"agree": 1, "disagree": 0, "too_close_to_tell": 9}}, "LAK against r²SCAN": {"on_each_member's_sign": {"agree": 5, "disagree": 0}, "on_each_pair's_order": {"agree": 1, "disagree": 0, "too_close_to_tell": 9}, "mean_difference": 0.142, "mean_absolute_difference_as_percent_of_the_mean_size": 9.4, "mean_absolute_difference_in_changes_between_members_as_percent_of_their_mean_size": null}, "HSE06 against r²SCAN": {"on_each_member's_sign": {"agree": 5, "disagree": 0}, "on_each_pair's_order": {"agree": 2, "disagree": 0, "too_close_to_tell": 8}, "mean_difference": 0.024, "mean_absolute_difference_as_percent_of_the_mean_size": 1.6, "mean_absolute_difference_in_changes_between_members_as_percent_of_their_mean_size": null}}}, {"quantity": "the mean over a film of the O 1s shift of the most changed O within 4 Å at charge 0, with the hole, in eV", "methods_and_checks": ["Plane-wave PAW DFT in VASP 6.6.1, with the potentials In_d, Ga_d_GW, Zn, O and H, at 450 eV, in a periodic amorphous cell of about 72 metal atoms, made self-consistent at the one k-point (¼, ¼, ¼). Each run begins with a rough one in PBEsol, which in a charged cell gives a BRMIX warning, as it starts from neutral atoms. Every run is a single point at a structure that r²SCAN relaxed in our DFT code, in a cell that a learned potential had quenched. A defect's structure is a minimum from a search about one site. It needn't be the lowest there, nor its charge the stable one. The cell has one defect for about 100 O, and a uniform background cancels any charge. Its O are matched to the perfect film's by the least movement, which also names any vacant site, and a distance from the defect is from the nearest of that site and its H. r²SCAN and LAK are meta-GGAs, and HSE06 is a screened hybrid. A shift is a core electron's binding energy, as XPS sees it, less its element's mean in the perfect cell. An initial-state shift has no hole, and is that of the depth of r²SCAN's 1s level, for the metals too. A shift with the hole comes from the cost in total energy of taking an electron from one atom's O 1s, In 3d, Ga 2p or Zn 2p shell and out of the cell, while the valence electrons relax, without spin, and the atoms and the other core electrons are held. That cost less the 1s level's depth is set against its mean over eight O, or two atoms of that metal, drawn at random from the perfect cell, and the difference is added to the initial-state shift. A defect's cell is aligned with the perfect one on the levels of the half of the atoms that lie furthest from the defect. The atoms described are any hydroxyl's O, the nearest metal to any H on metal and, where electrons are trapped, the nearby metal or pair of metals whose spheres gain most s electrons in r²SCAN. Beside an H, those must also match the metals that hold the electrons in our DFT code. If that leaves no O or no metal, the most changed one is added, which is that within 4 Å whose 1s level the defect moves most, up or down. In, Ga and Zn count as bonded to O within 2.65, 2.35 and 2.5 Å, and to H within 2.45, 2.2 and 2.25, and H to O within 1.3. An initial-state shift can have the wrong sign beside a defect: in our first 450 or so defects, r²SCAN's hole added 0.4 to 1.0 eV at a hydroxyl, and took 0.3 to 1.0 eV from a metal with trapped electrons, 0.2 ± 0.1 from a hydride's metal and 0.1 ± 0.2 from an O beside a vacancy. Beside a charged defect that was alone, with no free carriers, the shifts would be roughly 0.2 eV higher for each positive charge and lower for each negative one, which can be 100% of them, and that isn't added. The few drawn atoms leave the zero of the shifts with a hole unsure by about 0.04 eV, or 8% of a shift of 0.5 eV. In five defects' cells, a cutoff of 600 eV or four k-points moved r²SCAN's shifts by at most 0.01 eV, or 2% of their mean size. Between gases, such shifts were within about 5% of those of PySCF with all electrons, though each metal had only two or three gases. No larger cell was tried, and no second code has repeated a film. Against hydroxyls' measured O 1s shifts in eight crystalline hydroxides and oxyhydroxides, r²SCAN's were 14% (0.16 eV) off on average, mostly too small, which passes our bar of 25%. LAK's and HSE06's were 12% off. In amorphous InGaZnO₄, ZnGa₂O₄ and ZnAl₂O₄, seven separations of O 1s from a metal's line, less the same in that metal's own oxide, were 92% (0.23 eV) off in r²SCAN, which misses that bar, though the sources themselves scatter by 0.1 to 0.3 eV. The shifts of metal–metal bonds in GaSe and InSe had the right sign and were 33% too small, but are too few for a test. No shift at a vacancy or a hydride was checked. Sites with no such form, which can be most of them, give no value. Two sites that lead to one form count once, and a quantity is over those that have it in all its methods. The methods share their atoms, so they can agree on a difference that is only the sample's scatter."], "members": [{"member": "In:Ga:Zn = 1:0:1, cooled at 10 K/ps", "note": "Over 7 values, with a standard error of about 0.08. In 3, the form leaves a lasting rearrangement of the film. In 1, the form relaxes to another structure in HSE06.", "r²SCAN": 0.01, "LAK": 0.01, "HSE06": 0.01}, {"member": "In:Ga:Zn = 5:1:6, cooled at 10 K/ps", "note": "Over 6 values, with a standard error of about 0.13. In 3, the form leaves a lasting rearrangement of the film.", "r²SCAN": -0.12, "LAK": -0.12, "HSE06": -0.11}, {"member": "In:Ga:Zn = 2:1:3, cooled at 10 K/ps", "note": "Over 7 values, with a standard error of about 0.13.", "r²SCAN": -0.02, "LAK": -0.03, "HSE06": -0.02}, {"member": "In:Ga:Zn = 1:1:2, cooled at 30 K/ps", "note": "Over 8 values, with a standard error of about 0.16. In 2, the form leaves a lasting rearrangement of the film.", "r²SCAN": -0.1, "LAK": -0.11, "HSE06": -0.11}, {"member": "In:Ga:Zn = 0:1:1, cooled at 10 K/ps", "note": "Over 8 values, with a standard error of about 0.19. In 3, the form leaves a lasting rearrangement of the film.", "r²SCAN": 0.05, "LAK": 0.05, "HSE06": 0.05}], "agreement": {"margin": 0.27, "all methods": {"on_each_member's_sign": {"agree": 0, "disagree": 0, "too_close_to_tell": 5}, "on_each_pair's_order": {"agree": 0, "disagree": 0, "too_close_to_tell": 10}}, "LAK against r²SCAN": {"on_each_member's_sign": {"agree": 0, "disagree": 0, "too_close_to_tell": 5}, "on_each_pair's_order": {"agree": 0, "disagree": 0, "too_close_to_tell": 10}, "mean_difference": -0.004, "mean_absolute_difference_as_percent_of_the_mean_size": null, "mean_absolute_difference_in_changes_between_members_as_percent_of_their_mean_size": null}, "HSE06 against r²SCAN": {"on_each_member's_sign": {"agree": 0, "disagree": 0, "too_close_to_tell": 5}, "on_each_pair's_order": {"agree": 0, "disagree": 0, "too_close_to_tell": 10}, "mean_difference": 0.0, "mean_absolute_difference_as_percent_of_the_mean_size": null, "mean_absolute_difference_in_changes_between_members_as_percent_of_their_mean_size": null}}}, {"quantity": "the mean over a film of the Zn 2p shift of the nearest metal to an H on metal at charge 0, with the hole, in eV", "methods_and_checks": ["Plane-wave PAW DFT in VASP 6.6.1, with the potentials In_d, Ga_d_GW, Zn, O and H, at 450 eV, in a periodic amorphous cell of about 72 metal atoms, made self-consistent at the one k-point (¼, ¼, ¼). Each run begins with a rough one in PBEsol, which in a charged cell gives a BRMIX warning, as it starts from neutral atoms. Every run is a single point at a structure that r²SCAN relaxed in our DFT code, in a cell that a learned potential had quenched. A defect's structure is a minimum from a search about one site. It needn't be the lowest there, nor its charge the stable one. The cell has one defect for about 100 O, and a uniform background cancels any charge. Its O are matched to the perfect film's by the least movement, which also names any vacant site, and a distance from the defect is from the nearest of that site and its H. r²SCAN and LAK are meta-GGAs, and HSE06 is a screened hybrid. A shift is a core electron's binding energy, as XPS sees it, less its element's mean in the perfect cell. An initial-state shift has no hole, and is that of the depth of r²SCAN's 1s level, for the metals too. A shift with the hole comes from the cost in total energy of taking an electron from one atom's O 1s, In 3d, Ga 2p or Zn 2p shell and out of the cell, while the valence electrons relax, without spin, and the atoms and the other core electrons are held. That cost less the 1s level's depth is set against its mean over eight O, or two atoms of that metal, drawn at random from the perfect cell, and the difference is added to the initial-state shift. A defect's cell is aligned with the perfect one on the levels of the half of the atoms that lie furthest from the defect. The atoms described are any hydroxyl's O, the nearest metal to any H on metal and, where electrons are trapped, the nearby metal or pair of metals whose spheres gain most s electrons in r²SCAN. Beside an H, those must also match the metals that hold the electrons in our DFT code. If that leaves no O or no metal, the most changed one is added, which is that within 4 Å whose 1s level the defect moves most, up or down. In, Ga and Zn count as bonded to O within 2.65, 2.35 and 2.5 Å, and to H within 2.45, 2.2 and 2.25, and H to O within 1.3. An initial-state shift can have the wrong sign beside a defect: in our first 450 or so defects, r²SCAN's hole added 0.4 to 1.0 eV at a hydroxyl, and took 0.3 to 1.0 eV from a metal with trapped electrons, 0.2 ± 0.1 from a hydride's metal and 0.1 ± 0.2 from an O beside a vacancy. Beside a charged defect that was alone, with no free carriers, the shifts would be roughly 0.2 eV higher for each positive charge and lower for each negative one, which can be 100% of them, and that isn't added. The few drawn atoms leave the zero of the shifts with a hole unsure by about 0.04 eV, or 8% of a shift of 0.5 eV. In five defects' cells, a cutoff of 600 eV or four k-points moved r²SCAN's shifts by at most 0.01 eV, or 2% of their mean size. Between gases, such shifts were within about 5% of those of PySCF with all electrons, though each metal had only two or three gases. No larger cell was tried, and no second code has repeated a film. Against hydroxyls' measured O 1s shifts in eight crystalline hydroxides and oxyhydroxides, r²SCAN's were 14% (0.16 eV) off on average, mostly too small, which passes our bar of 25%. LAK's and HSE06's were 12% off. In amorphous InGaZnO₄, ZnGa₂O₄ and ZnAl₂O₄, seven separations of O 1s from a metal's line, less the same in that metal's own oxide, were 92% (0.23 eV) off in r²SCAN, which misses that bar, though the sources themselves scatter by 0.1 to 0.3 eV. The shifts of metal–metal bonds in GaSe and InSe had the right sign and were 33% too small, but are too few for a test. No shift at a vacancy or a hydride was checked. Sites with no such form, which can be most of them, give no value. Two sites that lead to one form count once, and a quantity is over those that have it in all its methods. The methods share their atoms, so they can agree on a difference that is only the sample's scatter."], "members": [{"member": "In:Ga:Zn = 1:0:1, cooled at 10 K/ps", "note": "Over 5 values, with a standard error of about 0.10. In 2, the form leaves a lasting rearrangement of the film. In 1, the form relaxes to another structure in HSE06.", "r²SCAN": 0.13, "LAK": 0.09, "HSE06": 0.1}, {"member": "In:Ga:Zn = 5:1:6, cooled at 10 K/ps", "note": "Over 6 values, with a standard error of about 0.08. In 2, the form leaves a lasting rearrangement of the film.", "r²SCAN": 0.09, "LAK": 0.09, "HSE06": 0.09}, {"member": "In:Ga:Zn = 2:1:3, cooled at 10 K/ps", "note": "Over 6 values, with a standard error of about 0.20.", "r²SCAN": 0.27, "LAK": 0.25, "HSE06": 0.26}, {"member": "In:Ga:Zn = 1:1:2, cooled at 30 K/ps", "note": "Over 7 values, with a standard error of about 0.14. In 1, the form leaves a lasting rearrangement of the film.", "r²SCAN": 0.09, "LAK": 0.05, "HSE06": 0.08}, {"member": "In:Ga:Zn = 0:1:1, cooled at 10 K/ps", "note": "Over 7 values, with a standard error of about 0.08. In 2, the form leaves a lasting rearrangement of the film.", "r²SCAN": 0.07, "LAK": 0.04, "HSE06": 0.05}], "agreement": {"margin": 0.29, "all methods": {"on_each_member's_sign": {"agree": 0, "disagree": 0, "too_close_to_tell": 5}, "on_each_pair's_order": {"agree": 0, "disagree": 0, "too_close_to_tell": 10}}, "LAK against r²SCAN": {"on_each_member's_sign": {"agree": 0, "disagree": 0, "too_close_to_tell": 5}, "on_each_pair's_order": {"agree": 0, "disagree": 0, "too_close_to_tell": 10}, "mean_difference": -0.026, "mean_absolute_difference_as_percent_of_the_mean_size": null, "mean_absolute_difference_in_changes_between_members_as_percent_of_their_mean_size": null}, "HSE06 against r²SCAN": {"on_each_member's_sign": {"agree": 0, "disagree": 0, "too_close_to_tell": 5}, "on_each_pair's_order": {"agree": 0, "disagree": 0, "too_close_to_tell": 10}, "mean_difference": -0.014, "mean_absolute_difference_as_percent_of_the_mean_size": null, "mean_absolute_difference_in_changes_between_members_as_percent_of_their_mean_size": null}}}, {"quantity": "the mean over a film of the change from the perfect film in the mean initial-state shift of the O other than a hydroxyl's within 4 Å of the defect at charge +2, in eV", "methods_and_checks": ["Plane-wave PAW DFT in VASP 6.6.1, with the potentials In_d, Ga_d_GW, Zn, O and H, at 450 eV, in a periodic amorphous cell of about 72 metal atoms, made self-consistent at the one k-point (¼, ¼, ¼). Each run begins with a rough one in PBEsol, which in a charged cell gives a BRMIX warning, as it starts from neutral atoms. Every run is a single point at a structure that r²SCAN relaxed in our DFT code, in a cell that a learned potential had quenched. A defect's structure is a minimum from a search about one site. It needn't be the lowest there, nor its charge the stable one. The cell has one defect for about 100 O, and a uniform background cancels any charge. Its O are matched to the perfect film's by the least movement, which also names any vacant site, and a distance from the defect is from the nearest of that site and its H. r²SCAN and LAK are meta-GGAs, and HSE06 is a screened hybrid. A shift is a core electron's binding energy, as XPS sees it, less its element's mean in the perfect cell. An initial-state shift has no hole, and is that of the depth of r²SCAN's 1s level, for the metals too. A shift with the hole comes from the cost in total energy of taking an electron from one atom's O 1s, In 3d, Ga 2p or Zn 2p shell and out of the cell, while the valence electrons relax, without spin, and the atoms and the other core electrons are held. That cost less the 1s level's depth is set against its mean over eight O, or two atoms of that metal, drawn at random from the perfect cell, and the difference is added to the initial-state shift. A defect's cell is aligned with the perfect one on the levels of the half of the atoms that lie furthest from the defect. The atoms described are any hydroxyl's O, the nearest metal to any H on metal and, where electrons are trapped, the nearby metal or pair of metals whose spheres gain most s electrons in r²SCAN. Beside an H, those must also match the metals that hold the electrons in our DFT code. If that leaves no O or no metal, the most changed one is added, which is that within 4 Å whose 1s level the defect moves most, up or down. In, Ga and Zn count as bonded to O within 2.65, 2.35 and 2.5 Å, and to H within 2.45, 2.2 and 2.25, and H to O within 1.3. An initial-state shift can have the wrong sign beside a defect: in our first 450 or so defects, r²SCAN's hole added 0.4 to 1.0 eV at a hydroxyl, and took 0.3 to 1.0 eV from a metal with trapped electrons, 0.2 ± 0.1 from a hydride's metal and 0.1 ± 0.2 from an O beside a vacancy. Beside a charged defect that was alone, with no free carriers, the shifts would be roughly 0.2 eV higher for each positive charge and lower for each negative one, which can be 100% of them, and that isn't added. The few drawn atoms leave the zero of the shifts with a hole unsure by about 0.04 eV, or 8% of a shift of 0.5 eV. In five defects' cells, a cutoff of 600 eV or four k-points moved r²SCAN's shifts by at most 0.01 eV, or 2% of their mean size. Between gases, such shifts were within about 5% of those of PySCF with all electrons, though each metal had only two or three gases. No larger cell was tried, and no second code has repeated a film. Against hydroxyls' measured O 1s shifts in eight crystalline hydroxides and oxyhydroxides, r²SCAN's were 14% (0.16 eV) off on average, mostly too small, which passes our bar of 25%. LAK's and HSE06's were 12% off. In amorphous InGaZnO₄, ZnGa₂O₄ and ZnAl₂O₄, seven separations of O 1s from a metal's line, less the same in that metal's own oxide, were 92% (0.23 eV) off in r²SCAN, which misses that bar, though the sources themselves scatter by 0.1 to 0.3 eV. The shifts of metal–metal bonds in GaSe and InSe had the right sign and were 33% too small, but are too few for a test. No shift at a vacancy or a hydride was checked. Sites with no such form, which can be most of them, give no value. Two sites that lead to one form count once, and a quantity is over those that have it in all its methods. The methods share their atoms, so they can agree on a difference that is only the sample's scatter."], "members": [{"member": "In:Ga:Zn = 1:0:1, cooled at 10 K/ps", "note": "Over 7 values, with a standard error of about 0.03. In 1, the form relaxes to another structure in HSE06. In 1, the form leaves a lasting rearrangement of the film.", "r²SCAN": 0.11}, {"member": "In:Ga:Zn = 5:1:6, cooled at 10 K/ps", "note": "Over 7 values, with a standard error of about 0.04. In 1, the form leaves a lasting rearrangement of the film.", "r²SCAN": 0.08}, {"member": "In:Ga:Zn = 2:1:3, cooled at 10 K/ps", "note": "Over 7 values, with a standard error of about 0.02. In 1, the form leaves a lasting rearrangement of the film.", "r²SCAN": 0.2}, {"member": "In:Ga:Zn = 1:1:2, cooled at 30 K/ps", "note": "Over 8 values, with a standard error of about 0.03. In 1, the form leaves a lasting rearrangement of the film.", "r²SCAN": 0.19}, {"member": "In:Ga:Zn = 0:1:1, cooled at 10 K/ps", "note": "Over 8 values, with a standard error of about 0.03. In 2, the form leaves a lasting rearrangement of the film.", "r²SCAN": 0.19}]}, {"quantity": "the mean over a film of the change from the perfect film in the mean initial-state shift of the O within 4 Å of the defect at charge 0, in eV", "methods_and_checks": ["Plane-wave PAW DFT in VASP 6.6.1, with the potentials In_d, Ga_d_GW, Zn, O and H, at 450 eV, in a periodic amorphous cell of about 72 metal atoms, made self-consistent at the one k-point (¼, ¼, ¼). Each run begins with a rough one in PBEsol, which in a charged cell gives a BRMIX warning, as it starts from neutral atoms. Every run is a single point at a structure that r²SCAN relaxed in our DFT code, in a cell that a learned potential had quenched. A defect's structure is a minimum from a search about one site. It needn't be the lowest there, nor its charge the stable one. The cell has one defect for about 100 O, and a uniform background cancels any charge. Its O are matched to the perfect film's by the least movement, which also names any vacant site, and a distance from the defect is from the nearest of that site and its H. r²SCAN and LAK are meta-GGAs, and HSE06 is a screened hybrid. A shift is a core electron's binding energy, as XPS sees it, less its element's mean in the perfect cell. An initial-state shift has no hole, and is that of the depth of r²SCAN's 1s level, for the metals too. A shift with the hole comes from the cost in total energy of taking an electron from one atom's O 1s, In 3d, Ga 2p or Zn 2p shell and out of the cell, while the valence electrons relax, without spin, and the atoms and the other core electrons are held. That cost less the 1s level's depth is set against its mean over eight O, or two atoms of that metal, drawn at random from the perfect cell, and the difference is added to the initial-state shift. A defect's cell is aligned with the perfect one on the levels of the half of the atoms that lie furthest from the defect. The atoms described are any hydroxyl's O, the nearest metal to any H on metal and, where electrons are trapped, the nearby metal or pair of metals whose spheres gain most s electrons in r²SCAN. Beside an H, those must also match the metals that hold the electrons in our DFT code. If that leaves no O or no metal, the most changed one is added, which is that within 4 Å whose 1s level the defect moves most, up or down. In, Ga and Zn count as bonded to O within 2.65, 2.35 and 2.5 Å, and to H within 2.45, 2.2 and 2.25, and H to O within 1.3. An initial-state shift can have the wrong sign beside a defect: in our first 450 or so defects, r²SCAN's hole added 0.4 to 1.0 eV at a hydroxyl, and took 0.3 to 1.0 eV from a metal with trapped electrons, 0.2 ± 0.1 from a hydride's metal and 0.1 ± 0.2 from an O beside a vacancy. Beside a charged defect that was alone, with no free carriers, the shifts would be roughly 0.2 eV higher for each positive charge and lower for each negative one, which can be 100% of them, and that isn't added. The few drawn atoms leave the zero of the shifts with a hole unsure by about 0.04 eV, or 8% of a shift of 0.5 eV. In five defects' cells, a cutoff of 600 eV or four k-points moved r²SCAN's shifts by at most 0.01 eV, or 2% of their mean size. Between gases, such shifts were within about 5% of those of PySCF with all electrons, though each metal had only two or three gases. No larger cell was tried, and no second code has repeated a film. Against hydroxyls' measured O 1s shifts in eight crystalline hydroxides and oxyhydroxides, r²SCAN's were 14% (0.16 eV) off on average, mostly too small, which passes our bar of 25%. LAK's and HSE06's were 12% off. In amorphous InGaZnO₄, ZnGa₂O₄ and ZnAl₂O₄, seven separations of O 1s from a metal's line, less the same in that metal's own oxide, were 92% (0.23 eV) off in r²SCAN, which misses that bar, though the sources themselves scatter by 0.1 to 0.3 eV. The shifts of metal–metal bonds in GaSe and InSe had the right sign and were 33% too small, but are too few for a test. No shift at a vacancy or a hydride was checked. Sites with no such form, which can be most of them, give no value. Two sites that lead to one form count once, and a quantity is over those that have it in all its methods. The methods share their atoms, so they can agree on a difference that is only the sample's scatter."], "members": [{"member": "In:Ga:Zn = 1:0:1, cooled at 10 K/ps", "note": "Over 7 values, with a standard error of about 0.03. In 3, the form leaves a lasting rearrangement of the film. In 1, the form relaxes to another structure in HSE06.", "r²SCAN": -0.02}, {"member": "In:Ga:Zn = 5:1:6, cooled at 10 K/ps", "note": "Over 6 values, with a standard error of about 0.04. In 3, the form leaves a lasting rearrangement of the film.", "r²SCAN": -0.06}, {"member": "In:Ga:Zn = 2:1:3, cooled at 10 K/ps", "note": "Over 7 values, with a standard error of about 0.03.", "r²SCAN": 0.02}, {"member": "In:Ga:Zn = 1:1:2, cooled at 30 K/ps", "note": "Over 8 values, with a standard error of about 0.02. In 2, the form leaves a lasting rearrangement of the film.", "r²SCAN": 0.03}, {"member": "In:Ga:Zn = 0:1:1, cooled at 10 K/ps", "note": "Over 8 values, with a standard error of about 0.03. In 3, the form leaves a lasting rearrangement of the film.", "r²SCAN": 0.02}]}, {"quantity": "the mean over a film of the change from the perfect film in the number of the cell's O other than a hydroxyl's with an initial-state shift of over +0.8 eV at charge +2", "methods_and_checks": ["Plane-wave PAW DFT in VASP 6.6.1, with the potentials In_d, Ga_d_GW, Zn, O and H, at 450 eV, in a periodic amorphous cell of about 72 metal atoms, made self-consistent at the one k-point (¼, ¼, ¼). Each run begins with a rough one in PBEsol, which in a charged cell gives a BRMIX warning, as it starts from neutral atoms. Every run is a single point at a structure that r²SCAN relaxed in our DFT code, in a cell that a learned potential had quenched. A defect's structure is a minimum from a search about one site. It needn't be the lowest there, nor its charge the stable one. The cell has one defect for about 100 O, and a uniform background cancels any charge. Its O are matched to the perfect film's by the least movement, which also names any vacant site, and a distance from the defect is from the nearest of that site and its H. r²SCAN and LAK are meta-GGAs, and HSE06 is a screened hybrid. A shift is a core electron's binding energy, as XPS sees it, less its element's mean in the perfect cell. An initial-state shift has no hole, and is that of the depth of r²SCAN's 1s level, for the metals too. A shift with the hole comes from the cost in total energy of taking an electron from one atom's O 1s, In 3d, Ga 2p or Zn 2p shell and out of the cell, while the valence electrons relax, without spin, and the atoms and the other core electrons are held. That cost less the 1s level's depth is set against its mean over eight O, or two atoms of that metal, drawn at random from the perfect cell, and the difference is added to the initial-state shift. A defect's cell is aligned with the perfect one on the levels of the half of the atoms that lie furthest from the defect. The atoms described are any hydroxyl's O, the nearest metal to any H on metal and, where electrons are trapped, the nearby metal or pair of metals whose spheres gain most s electrons in r²SCAN. Beside an H, those must also match the metals that hold the electrons in our DFT code. If that leaves no O or no metal, the most changed one is added, which is that within 4 Å whose 1s level the defect moves most, up or down. In, Ga and Zn count as bonded to O within 2.65, 2.35 and 2.5 Å, and to H within 2.45, 2.2 and 2.25, and H to O within 1.3. An initial-state shift can have the wrong sign beside a defect: in our first 450 or so defects, r²SCAN's hole added 0.4 to 1.0 eV at a hydroxyl, and took 0.3 to 1.0 eV from a metal with trapped electrons, 0.2 ± 0.1 from a hydride's metal and 0.1 ± 0.2 from an O beside a vacancy. Beside a charged defect that was alone, with no free carriers, the shifts would be roughly 0.2 eV higher for each positive charge and lower for each negative one, which can be 100% of them, and that isn't added. The few drawn atoms leave the zero of the shifts with a hole unsure by about 0.04 eV, or 8% of a shift of 0.5 eV. In five defects' cells, a cutoff of 600 eV or four k-points moved r²SCAN's shifts by at most 0.01 eV, or 2% of their mean size. Between gases, such shifts were within about 5% of those of PySCF with all electrons, though each metal had only two or three gases. No larger cell was tried, and no second code has repeated a film. Against hydroxyls' measured O 1s shifts in eight crystalline hydroxides and oxyhydroxides, r²SCAN's were 14% (0.16 eV) off on average, mostly too small, which passes our bar of 25%. LAK's and HSE06's were 12% off. In amorphous InGaZnO₄, ZnGa₂O₄ and ZnAl₂O₄, seven separations of O 1s from a metal's line, less the same in that metal's own oxide, were 92% (0.23 eV) off in r²SCAN, which misses that bar, though the sources themselves scatter by 0.1 to 0.3 eV. The shifts of metal–metal bonds in GaSe and InSe had the right sign and were 33% too small, but are too few for a test. No shift at a vacancy or a hydride was checked. Sites with no such form, which can be most of them, give no value. Two sites that lead to one form count once, and a quantity is over those that have it in all its methods. The methods share their atoms, so they can agree on a difference that is only the sample's scatter."], "members": [{"member": "In:Ga:Zn = 1:0:1, cooled at 10 K/ps", "note": "Over 7 values, with a standard error of about 0.30. In 1, the form relaxes to another structure in HSE06. In 1, the form leaves a lasting rearrangement of the film.", "r²SCAN": 0.43}, {"member": "In:Ga:Zn = 5:1:6, cooled at 10 K/ps", "note": "Over 7 values, with a standard error of about 0.37. In 1, the form leaves a lasting rearrangement of the film.", "r²SCAN": 0.57}, {"member": "In:Ga:Zn = 2:1:3, cooled at 10 K/ps", "note": "Over 7 values, with a standard error of about 0.42. In 1, the form leaves a lasting rearrangement of the film.", "r²SCAN": 1.29}, {"member": "In:Ga:Zn = 1:1:2, cooled at 30 K/ps", "note": "Over 8 values, with a standard error of about 0.33. In 1, the form leaves a lasting rearrangement of the film.", "r²SCAN": 1.38}, {"member": "In:Ga:Zn = 0:1:1, cooled at 10 K/ps", "note": "Over 8 values, with a standard error of about 0.45. In 2, the form leaves a lasting rearrangement of the film.", "r²SCAN": 1.25}]}, {"quantity": "the mean over a film of the change from the perfect film in the number of the cell's O with an initial-state shift of over +0.8 eV at charge 0", "methods_and_checks": ["Plane-wave PAW DFT in VASP 6.6.1, with the potentials In_d, Ga_d_GW, Zn, O and H, at 450 eV, in a periodic amorphous cell of about 72 metal atoms, made self-consistent at the one k-point (¼, ¼, ¼). Each run begins with a rough one in PBEsol, which in a charged cell gives a BRMIX warning, as it starts from neutral atoms. Every run is a single point at a structure that r²SCAN relaxed in our DFT code, in a cell that a learned potential had quenched. A defect's structure is a minimum from a search about one site. It needn't be the lowest there, nor its charge the stable one. The cell has one defect for about 100 O, and a uniform background cancels any charge. Its O are matched to the perfect film's by the least movement, which also names any vacant site, and a distance from the defect is from the nearest of that site and its H. r²SCAN and LAK are meta-GGAs, and HSE06 is a screened hybrid. A shift is a core electron's binding energy, as XPS sees it, less its element's mean in the perfect cell. An initial-state shift has no hole, and is that of the depth of r²SCAN's 1s level, for the metals too. A shift with the hole comes from the cost in total energy of taking an electron from one atom's O 1s, In 3d, Ga 2p or Zn 2p shell and out of the cell, while the valence electrons relax, without spin, and the atoms and the other core electrons are held. That cost less the 1s level's depth is set against its mean over eight O, or two atoms of that metal, drawn at random from the perfect cell, and the difference is added to the initial-state shift. A defect's cell is aligned with the perfect one on the levels of the half of the atoms that lie furthest from the defect. The atoms described are any hydroxyl's O, the nearest metal to any H on metal and, where electrons are trapped, the nearby metal or pair of metals whose spheres gain most s electrons in r²SCAN. Beside an H, those must also match the metals that hold the electrons in our DFT code. If that leaves no O or no metal, the most changed one is added, which is that within 4 Å whose 1s level the defect moves most, up or down. In, Ga and Zn count as bonded to O within 2.65, 2.35 and 2.5 Å, and to H within 2.45, 2.2 and 2.25, and H to O within 1.3. An initial-state shift can have the wrong sign beside a defect: in our first 450 or so defects, r²SCAN's hole added 0.4 to 1.0 eV at a hydroxyl, and took 0.3 to 1.0 eV from a metal with trapped electrons, 0.2 ± 0.1 from a hydride's metal and 0.1 ± 0.2 from an O beside a vacancy. Beside a charged defect that was alone, with no free carriers, the shifts would be roughly 0.2 eV higher for each positive charge and lower for each negative one, which can be 100% of them, and that isn't added. The few drawn atoms leave the zero of the shifts with a hole unsure by about 0.04 eV, or 8% of a shift of 0.5 eV. In five defects' cells, a cutoff of 600 eV or four k-points moved r²SCAN's shifts by at most 0.01 eV, or 2% of their mean size. Between gases, such shifts were within about 5% of those of PySCF with all electrons, though each metal had only two or three gases. No larger cell was tried, and no second code has repeated a film. Against hydroxyls' measured O 1s shifts in eight crystalline hydroxides and oxyhydroxides, r²SCAN's were 14% (0.16 eV) off on average, mostly too small, which passes our bar of 25%. LAK's and HSE06's were 12% off. In amorphous InGaZnO₄, ZnGa₂O₄ and ZnAl₂O₄, seven separations of O 1s from a metal's line, less the same in that metal's own oxide, were 92% (0.23 eV) off in r²SCAN, which misses that bar, though the sources themselves scatter by 0.1 to 0.3 eV. The shifts of metal–metal bonds in GaSe and InSe had the right sign and were 33% too small, but are too few for a test. No shift at a vacancy or a hydride was checked. Sites with no such form, which can be most of them, give no value. Two sites that lead to one form count once, and a quantity is over those that have it in all its methods. The methods share their atoms, so they can agree on a difference that is only the sample's scatter."], "members": [{"member": "In:Ga:Zn = 1:0:1, cooled at 10 K/ps", "note": "Over 7 values, with a standard error of about 0.14. In 3, the form leaves a lasting rearrangement of the film. In 1, the form relaxes to another structure in HSE06.", "r²SCAN": -0.14}, {"member": "In:Ga:Zn = 5:1:6, cooled at 10 K/ps", "note": "Over 6 values, with a standard error of about 0.26. In 3, the form leaves a lasting rearrangement of the film.", "r²SCAN": 0.0}, {"member": "In:Ga:Zn = 2:1:3, cooled at 10 K/ps", "note": "Over 7 values, with a standard error of about 0.30.", "r²SCAN": 0.43}, {"member": "In:Ga:Zn = 1:1:2, cooled at 30 K/ps", "note": "Over 8 values, with a standard error of about 0.25. In 2, the form leaves a lasting rearrangement of the film.", "r²SCAN": 0.25}, {"member": "In:Ga:Zn = 0:1:1, cooled at 10 K/ps", "note": "Over 8 values, with a standard error of about 0.46. In 3, the form leaves a lasting rearrangement of the film.", "r²SCAN": 0.62}]}]}